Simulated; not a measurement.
{"conductor": "Pd2Al3 (D513)", "space_group": "P-3m1 (164)", "shape": "a free-standing wire along [10-10]", "atoms_in_the_bare_cut's_repeat": "Al22Pd16", "nominal_diameter_nm_at_r²SCAN's_lattice": 1.03, "series": ["The wires of Pd2Al3 (D513) along [10-10]"], "about": "The ballistic conductance counts the channels that are open along the current, with the atoms at rest. It's the most that this perfect periodic structure could pass, with ideal contacts, and isn't a resistivity: a real line conducts far less once it's longer than a mean free path, and roughness can scatter its surface's states most.", "method": "Plane-wave PAW DFT in VASP, in r²SCAN, PBEsol, RPBE and PBEsol+SOC, at 450 eV, with the datasets Al and Pd, about 11 Å of vacuum and no dipole correction. The structure is r²SCAN's, and in PBEsol and RPBE it's scaled evenly to that method's own bulk volume, without being relaxed again. PBEsol+SOC adds spin–orbit coupling to PBEsol's converged potential, without further self-consistency. The self-consistent run, which gives the work function, has a Gaussian smearing of 0.06 eV, and k-points that span 60 Å or more. In its fixed potential we took the bands and their slopes at 27 k-points in r²SCAN, on a mesh that is 3 times as fine near the Fermi level. Our own script then continued each level linearly across its cell of that mesh, found the chemical potential at 300 K, and averaged the number of open channels over the electrons' energies. The bulk's values are calculated likewise, along the same direction. The nominal diameter and cross-section are those of a cylinder that holds the conductor's atoms at the bulk's mean volume for an atom. The excess energy is at 0 K, over as much of the bulk crystal as its atoms make, with the rest as Pd metal. That is a lower bound, as the conductor may form a richer compound before it can stand beside that element. 1 fΩ m² is 10⁻¹⁵ Ω m², and one quantum is 77.5 µS.", "structure_found_by": "Of the round cuts of about this diameter through the crystal, we took the one that breaks the fewest bonds for its girth and keeps near the formula, by a count of bonds and not by DFT. It keeps r²SCAN's bulk lattice along its axis, in the shortest repeat. PBEsol relaxed all its atoms, both as cut and from a shaken start with no symmetry. The shaken one ended no lower, to within 11 meV, so r²SCAN then relaxed the other. Longer repeats and other packings weren't searched, so it needn't be the lowest form, and a real wire might reconstruct or break up. r²SCAN's relaxation has 0.1 eV of smearing, and k-points that span 80 Å or more. With those it also tried a start with parallel moments and one with mixed signs. No moment of 0.1 μB stayed that lowers the cell by 3 meV, so the final runs start with no spin.", "tests": "Our sums gave free electrons' exact conductance within 1% in one, two and three dimensions, but they can miscount at a node or a small gap, usually upwards, unless the mesh there is very fine. Several metals' bulk conductances are within about 1% of those that a second code, our DFT code, gave by another method, and CoSi's and CuAl2's within 3%. A finer mesh moved most tested bulks' by at most about 1%. In six wires, of Cu, Ru, Mo, NiAl, CoSi and NbAs, a cutoff of 600 eV, 5 Å more vacuum or denser k-points in the self-consistent run moved r²SCAN's conductance by at most 1.3%, its excess energy by 0.2% and its work function by 0.09 eV (2%). Two other settings matter more. ", "lab_check": "The conductance hasn't been checked against measurements. The work functions missed our check, on 24 clean faces of ten elements, in films of 1.5 nm or more, against Derry, Kern and Worth's recommended values (as arXiv:1902.07811 quotes them). On average r²SCAN's were 0.28 eV (5.9%) off, PBEsol's 0.20 eV (4.2%) and RPBE's 0.41 eV (8.7%), mostly too low, where our mark was 5%. Their changes between faces were 38 to 43% off, against a mark of 35%, though about 89% had the right sign.", "results": {"r²SCAN": {"ballistic_conductance_along": {"[10-10]": {"in_quanta_of_2e2_over_h": 2.84, "per_area_of_the_cross_section_per_fOhm_m2": 0.266, "the_bulk's_per_fOhm_m2": 0.548, "over_the_bulk's": 0.485, "quanta_with_the_chemical_potential_shifted_by_eV": {"-0.2": 5.09, "-0.1": 2.71, "+0.1": 3.9, "+0.2": 4.37}, "conductivity_over_the_bulk's_if_all_states_had_one_lifetime": 0.184}}, "density_of_states_at_the_chemical_potential_per_eV_and_atom_of_the_conductor": 0.298, "the_bulk's_density_of_states": 0.22, "work_function_eV": 4.39, "excess_energy_eV_per_atom": 0.636, "excess_energy_per_nominal_surface_J_m2": 1.64}, "PBEsol": {"lengths_scaled_by": 0.9976, "ballistic_conductance_along": {"[10-10]": {"in_quanta_of_2e2_over_h": 2.98, "per_area_of_the_cross_section_per_fOhm_m2": 0.281, "the_bulk's_per_fOhm_m2": 0.57, "over_the_bulk's": 0.492, "quanta_with_the_chemical_potential_shifted_by_eV": {"-0.2": 5.13, "-0.1": 3.12, "+0.1": 4.05, "+0.2": 4.78}, "conductivity_over_the_bulk's_if_all_states_had_one_lifetime": 0.196}}, "density_of_states_at_the_chemical_potential_per_eV_and_atom_of_the_conductor": 0.323, "the_bulk's_density_of_states": 0.239, "work_function_eV": 4.39, "excess_energy_eV_per_atom": 0.647, "excess_energy_per_nominal_surface_J_m2": 1.68}, "RPBE": {"lengths_scaled_by": 1.014, "ballistic_conductance_along": {"[10-10]": {"in_quanta_of_2e2_over_h": 3.05, "per_area_of_the_cross_section_per_fOhm_m2": 0.278, "the_bulk's_per_fOhm_m2": 0.56, "over_the_bulk's": 0.496, "quanta_with_the_chemical_potential_shifted_by_eV": {"-0.2": 4.91, "-0.1": 3.27, "+0.1": 4.18, "+0.2": 4.97}, "conductivity_over_the_bulk's_if_all_states_had_one_lifetime": 0.21}}, "density_of_states_at_the_chemical_potential_per_eV_and_atom_of_the_conductor": 0.316, "the_bulk's_density_of_states": 0.251, "work_function_eV": 4.23, "excess_energy_eV_per_atom": 0.511, "excess_energy_per_nominal_surface_J_m2": 1.28}, "PBEsol+SOC": {"lengths_scaled_by": 0.9976, "ballistic_conductance_along": {"[10-10]": {"in_quanta_of_2e2_over_h": 2.79, "per_area_of_the_cross_section_per_fOhm_m2": 0.263, "the_bulk's_per_fOhm_m2": 0.567, "over_the_bulk's": 0.463, "quanta_with_the_chemical_potential_shifted_by_eV": {"-0.2": 4.24, "-0.1": 2.95, "+0.1": 3.37, "+0.2": 4.15}, "conductivity_over_the_bulk's_if_all_states_had_one_lifetime": 0.172}}, "density_of_states_at_the_chemical_potential_per_eV_and_atom_of_the_conductor": 0.329, "the_bulk's_density_of_states": 0.239}}, "agreement_on_the_conductance_per_area": {"[10-10]": {"range_across_methods_as_percent_of_their_mean": 7, "it_is": "below the bulk's in every method"}}, "inside_the_wire": {"about": "In r²SCAN. The shares of the conductance along [10-10] weigh each state by its projections on the atoms' spheres, which favour d orbitals.", "a_bond_joins_atoms_of_the_ideal_cut_within_A": 3.08, "percent_of_the_bulk's_bonds_lost": 23, "mean_change_in_a_bond's_length_percent": -1.2, "widest_distance_across_between_nuclei_A": 9.6, "percent_of_atoms_that_lost_a_bond": 74, "percent_of_the_conductance_on_those": 78}, "structure_in_r²SCAN": {"repeat_A": [[7.3066, 0.0, 0.0]], "currents'_directions": {"[10-10]": [1.0, 0.0, 0.0]}, "atoms_A": [["Al", 6.098, 4.264, 8.73], ["Al", 2.444, 6.486, 8.73], ["Al", 4.87, 6.461, 10.333], ["Al", 1.217, 4.289, 10.333], ["Pd", 4.871, 6.362, 7.88], ["Pd", 1.218, 4.388, 7.88], ["Al", 3.661, 4.352, 7.054], ["Al", 0.008, 6.398, 7.054], ["Pd", 6.073, 4.426, 11.186], ["Pd", 2.42, 6.324, 11.186], ["Pd", 6.163, 4.321, 6.091], ["Pd", 2.509, 6.429, 6.091], ["Al", 2.48, 2.193, 8.777], ["Al", 6.133, 8.557, 8.777], ["Al", -0.067, 6.519, 12.4], ["Al", 3.586, 4.23, 12.4], ["Al", 1.188, 8.477, 10.276], ["Al", 4.841, 2.273, 10.276], ["Pd", 1.266, 8.498, 7.785], ["Pd", 4.919, 2.252, 7.785], ["Al", 3.688, 8.576, 7.059], ["Al", 0.035, 2.174, 7.059], ["Pd", 2.445, 2.31, 11.26], ["Pd", 6.098, 8.44, 11.26], ["Pd", 4.758, 6.388, 12.897], ["Pd", 1.105, 4.361, 12.898], ["Al", 4.945, 6.396, 5.28], ["Al", 1.291, 4.354, 5.281], ["Pd", 2.415, 2.334, 6.276], ["Pd", 6.068, 8.417, 6.276], ["Al", 3.692, 8.556, 11.867], ["Al", 0.038, 2.194, 11.867], ["Al", 2.396, 6.396, 13.755], ["Al", 6.049, 4.354, 13.755], ["Pd", 1.392, 8.506, 12.725], ["Pd", 5.046, 2.244, 12.726], ["Al", 0.99, 8.225, 5.253], ["Al", 4.643, 2.525, 5.253]]}, "run_times": ["r²SCAN relaxation of a bulk crystal, in VASP, 4 runs (1 to 5 atoms): 14 to 93 s each on 16 vCPUs (AMD EPYC, Intel Xeon).", "r²SCAN bands of a bulk crystal, in VASP (5 atoms): 320 s on 32 vCPUs (AMD EPYC).", "PBEsol relaxation of a bulk crystal, in VASP, 4 runs (1 to 5 atoms): 7 to 89 s each on 16 vCPUs (AMD EPYC, Intel Xeon).", "PBEsol bands of a bulk crystal, in VASP (5 atoms): 315 s on 32 vCPUs (Intel Xeon).", "RPBE relaxation of a bulk crystal, in VASP, 4 runs (1 to 5 atoms): 10 to 83 s each on 16 vCPUs (AMD EPYC, Intel Xeon).", "RPBE bands of a bulk crystal, in VASP (5 atoms): 164 s on 32 vCPUs (AMD EPYC).", "PBEsol bands with spin–orbit coupling of a bulk crystal, in VASP (5 atoms): 662 s on 32 vCPUs (AMD EPYC).", "PBEsol relaxation of a wire, in VASP, 2 runs (38 atoms): 771 to 1,143 s each on 32 vCPUs (AMD EPYC, Intel Xeon).", "r²SCAN relaxation of a wire, in VASP (38 atoms): 1,673 s on 32 vCPUs (AMD EPYC).", "r²SCAN single point of a wire, in VASP, 2 runs (38 atoms): 2,335 to 2,376 s each on 32 vCPUs (AMD EPYC, Intel Xeon).", "r²SCAN bands of a wire, in VASP (38 atoms): 2,702 s on 32 vCPUs (AMD EPYC).", "r²SCAN single point of a bulk crystal, in VASP, 2 runs (1 to 5 atoms): 18 to 588 s each on 16 vCPUs (AMD EPYC, Intel Xeon).", "PBEsol bands of a wire, in VASP (38 atoms): 1,174 s on 32 vCPUs (AMD EPYC).", "PBEsol single point of a bulk crystal, in VASP, 2 runs (1 to 5 atoms): 14 to 267 s each on 16 vCPUs (AMD EPYC, Intel Xeon).", "RPBE bands of a wire, in VASP (38 atoms): 1,906 s on 32 vCPUs (Intel Xeon).", "RPBE single point of a bulk crystal, in VASP, 2 runs (1 to 5 atoms): 11 to 147 s each on 16 vCPUs (AMD EPYC).", "PBEsol bands with spin–orbit coupling of a wire, in VASP (38 atoms): 7,501 s on 32 vCPUs (AMD EPYC)."]}